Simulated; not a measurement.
{"formula": "C5H7N3O2", "space_group": "P-1", "property": "electric field gradients and quadrupole couplings", "method": {"name": "r²SCAN+rVV10", "program": "dft", "known_error": "In our tests on 74 crystals, 83 quadrupole couplings of various elements lay typically 10% from the measured ones, and within 25% four times in five, though small ones can be far off."}, "notes": ["The gradients are for atoms at rest. Vzz is the tensor's principal value of largest size. A coupling is the size of eQVzz/h, for the isotope's tabulated quadrupole moment Q (Stone, IAEA, INDC(NDS)-0833, 2021). A site's number counts its element's sites in the structure's order.", "Our tests had no ²H, and no ¹⁴N in a molecule. Where water or a CH₃, NH₃ or NH₄ group turns, a measured coupling is an average, and can be far smaller.", "The remaining notes are on the crystal's structure and ground state.", "In a crystal of molecules, the gap in r²SCAN+rVV10 was typically 35 to 45% narrower than by G₀W₀ in our tests."], "caution": "Some of these results are doubtful; see the notes after them.", "structure": {"cell": {"a": 5.631, "b": 6.808, "c": 8.543, "alpha": 69.13, "beta": 86.45, "gamma": 74.84}, "sites": [["C", "2i", -0.0056, 0.2557, 0.1838], ["C", "2i", 0.0375, 0.2542, 0.351], ["C", "2i", 0.2589, 0.2399, 0.4214], ["C", "2i", 0.2896, 0.7272, 0.0122], ["C", "2i", 0.3646, 0.219, 0.7098], ["H", "2i", 0.1919, 0.8812, 0.0251], ["H", "2i", 0.2317, 0.5947, 0.1078], ["H", "2i", 0.2494, 0.2364, 0.8135], ["H", "2i", 0.442, 0.2368, 0.3745], ["H", "2i", 0.4868, 0.7041, 0.0187], ["H", "2i", 0.4582, 0.3489, 0.6637], ["H", "2i", 0.5005, 0.0621, 0.7501], ["O", "2i", 0.1569, 0.2431, 0.0842], ["O", "2i", 0.2398, 0.7294, 0.8474], ["N", "2i", 0.0376, 0.7557, 0.3955], ["N", "2i", 0.1382, 0.7433, 0.5327], ["N", "2i", 0.2039, 0.2339, 0.5774]], "relaxed_in": "r²SCAN+rVV10", "starting_structure": "a measured one from the Crystallography Open Database"}, "values": {"sites": {"C1": {"Vzz_1e21_V_per_m2": 3.13, "asymmetry": 0.98}, "C2": {"Vzz_1e21_V_per_m2": -0.94, "asymmetry": 0.06}, "C3": {"Vzz_1e21_V_per_m2": -2.66, "asymmetry": 0.33}, "C4": {"Vzz_1e21_V_per_m2": 5.34, "asymmetry": 0.12}, "C5": {"Vzz_1e21_V_per_m2": 4.08, "asymmetry": 0.09}, "H1": {"Vzz_1e21_V_per_m2": 2.73, "asymmetry": 0.1, "isotope": "2H", "quadrupole_coupling_size_MHz": 0.189, "highest_NQR_line_MHz": 0.146}, "H2": {"Vzz_1e21_V_per_m2": 2.79, "asymmetry": 0.09, "isotope": "2H", "quadrupole_coupling_size_MHz": 0.193, "highest_NQR_line_MHz": 0.149}, "H3": {"Vzz_1e21_V_per_m2": 2.67, "asymmetry": 0.08, "isotope": "2H", "quadrupole_coupling_size_MHz": 0.184, "highest_NQR_line_MHz": 0.142}, "H4": {"Vzz_1e21_V_per_m2": 2.78, "asymmetry": 0.05, "isotope": "2H", "quadrupole_coupling_size_MHz": 0.192, "highest_NQR_line_MHz": 0.146}, "H5": {"Vzz_1e21_V_per_m2": 2.75, "asymmetry": 0.1, "isotope": "2H", "quadrupole_coupling_size_MHz": 0.19, "highest_NQR_line_MHz": 0.147}, "H6": {"Vzz_1e21_V_per_m2": 2.76, "asymmetry": 0.09, "isotope": "2H", "quadrupole_coupling_size_MHz": 0.191, "highest_NQR_line_MHz": 0.147}, "H7": {"Vzz_1e21_V_per_m2": 2.69, "asymmetry": 0.08, "isotope": "2H", "quadrupole_coupling_size_MHz": 0.186, "highest_NQR_line_MHz": 0.144}, "O1": {"Vzz_1e21_V_per_m2": -14.4, "asymmetry": 0.12, "isotope": "17O", "quadrupole_coupling_size_MHz": 8.91, "highest_NQR_line_MHz": 2.67}, "O2": {"Vzz_1e21_V_per_m2": 15.2, "asymmetry": 0.38, "isotope": "17O", "quadrupole_coupling_size_MHz": 9.42, "highest_NQR_line_MHz": 2.75}, "N1": {"Vzz_1e21_V_per_m2": -8.53, "asymmetry": 0.85, "Vzz_axis": "at 45° to its shortest bond (to N)", "isotope": "14N", "quadrupole_coupling_size_MHz": 4.22, "highest_NQR_line_MHz": 4.06}, "N2": {"Vzz_1e21_V_per_m2": -9.39, "asymmetry": 0.15, "Vzz_axis": "along a", "isotope": "14N", "quadrupole_coupling_size_MHz": 4.64, "highest_NQR_line_MHz": 3.66}, "N3": {"Vzz_1e21_V_per_m2": -4.5, "asymmetry": 0.72, "Vzz_axis": "at 90° to its shortest bond (to C)", "isotope": "14N", "quadrupole_coupling_size_MHz": 2.23, "highest_NQR_line_MHz": 2.07}}}, "ground_state": {"method": "r²SCAN+rVV10", "program": "dft", "energy_above_hull_meV_per_atom": 281, "magnetic_order": "none"}, "notes_on_the_results": {"notes": ["By Löwdin's projections, N1's p orbital along the axis of Vzz holds 1.46 electrons, and the two across it 1.07 each on average; N2's p orbital along the axis of Vzz holds 1.55 electrons, and the two across it 1.10 each on average; N3's p orbital along the axis of Vzz holds 1.41 electrons, and the two across it 1.15 each on average. These counts move charge from anions to cations, so they compare only between sites with like neighbours, and to about 0.03 electron. In our tests such counts followed large changes of a gradient, but not always those of about 10%.", "Where the asymmetry is near 1, Vzz's sign and axis say little.", "The remaining notes are on the crystal's structure and ground state.", "Its volume ends 9% smaller than in the measured structure from which it began. The calculation leaves out thermal and zero-point expansion."]}, "run_times": {"this_property": ["r²SCAN+rVV10 single point with electric field gradients (34 atoms, 140 k-points): 12 s on 16 vCPUs (AMD EPYC).", "r²SCAN+rVV10 single point (34 atoms, 140 k-points): 19 s on 16 vCPUs (AMD EPYC).", "Together these used 8.3 vCPU-minutes."]}}